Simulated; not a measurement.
{"formula": "Ca2Pt3Al5", "space_group": "Cmc2_1", "property": "Bader charges", "method": {"name": "r²SCAN, with Bader's analysis of the density", "program": "our DFT code", "known_error": "In our tests on over 100 crystals, our DFT code's and VASP's mean charges of an element differed by 0.01 e in the median, and by about 0.3 e at most, in perchlorates, where our DFT code's match a calculation with all the electrons."}, "notes": ["Sites are numbered by element in the order of the structure's list, and are given only where an element's atoms differ by 0.05 e or more.", "A Bader charge is not an oxidation state: in a salt it's usually smaller, and in an alloy it also counts how the atoms share the space.", "Our own script averages the atoms' charges, and gives any maximum of the density on a bond between two like atoms of a non-metal or metalloid to those atoms.", "Electrons between the atoms, as in an electride, count as an atom's unless the density has a maximum there.", "The values leave out spin–orbit coupling."], "values": {"mean_charges_e": {"Ca": 1.35, "Pt": -3.4, "Al": 1.5}, "charges_of_unlike_sites_e": {"Pt1": -3.17, "Pt2": -3.94, "Pt3": -3.08, "Al1": 1.24, "Al2": 1.81, "Al3": 1.34, "Al4": 1.6, "Al5": 1.5}, "mean_basin_volumes_Å3": {"Ca": 12.6, "Pt": 35.7, "Al": 10.0}}, "structure": {"cell": {"a": 4.303, "b": 24.906, "c": 6.803}, "sites": [["Ca", "4a", 0, 0.0204, 0], ["Ca", "4a", 0, 0.3241, 0.054], ["Pt", "4a", 0, 0.1091, 0.751], ["Pt", "4a", 0, 0.2726, 0.5745], ["Pt", "4a", 0, 0.4482, 0.7866], ["Al", "4a", 0, 0.1005, 0.3697], ["Al", "4a", 0, 0.2066, 0.8727], ["Al", "4a", 0, 0.2125, 0.2687], ["Al", "4a", 0, 0.3731, 0.5121], ["Al", "4a", 0, 0.4447, 0.1687]], "relaxed_in": "r²SCAN", "starting_structure": "a calculated one from the Alexandria database"}, "ground_state": {"method": "r²SCAN", "program": "our DFT code", "energy_above_hull_meV_per_atom": 66, "magnetic_order": "none"}, "run_times": {"this_property": ["Our DFT code, r²SCAN single point with Bader charges (20 atoms, 288 k-points): 41 s on 16 vCPUs (Intel Xeon)."]}}